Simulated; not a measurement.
{"formula": "V4O9", "space_group": "Cmmm", "property": "magnetic ground state among collinear orders", "method": {"name": "r²SCAN+U (U = 1 eV on V)", "program": "dft", "known_error": "On oxides and halides with a U in our tests, it told rightly whether a magnet has a net moment or is an antiferromagnet in 158 of 184, missed measured ordered moments by 0.3 μB on average, and gave an order to 10 of 11 that really have none. Its competing phases and elements may have used any of our builds. Put on one zero, their energies agreed within 0.13 meV per atom in nine of ten, but about one magnetic run in fifty ended in another state."}, "notes": ["The moments are spins alone, and a site's is that within a sphere whose radius is about 0.4 of its atom's shortest bond.", "A label such as V1 counts that element's sites, in the structure's order.", "A U can give moments to a compound with one d electron that really has none, as it does the metal SrVO₃, and VO₂, whose ions really pair."], "caution": "Some of these results are doubtful; see the notes after them.", "structure": {"cell": {"a": 8.626, "b": 10.373, "c": 7.29}, "sites": [["V", "8n", 0, 0.204, 0.2284], ["V", "8o", 0.3174, 0, 0.2557], ["O", "4g", 0.3007, 0, 0], ["O", "4h", 0.3465, 0, 0.5], ["O", "4i", 0, 0.1622, 0], ["O", "8n", 0, 0.3733, 0.2431], ["O", "16r", 0.1633, 0.1341, 0.2994]], "relaxed_in": "r²SCAN+U (U = 1 eV on V)", "starting_structure": "a calculated one from the Open Quantum Materials Database"}, "values": {"magnetic_order": "ferromagnetic", "kind_of_order_is_decided_in_this_method": false, "net_moment_μB_per_formula_unit": 2.0, "magnetisation_T": 0.14, "site_moments_μB": {"V1": 0.06, "V2": 0.8, "O1": -0.12, "O2": -0.14}, "list_of_orders": [{"order": "parallel spins", "energy_meV_per_magnetic_atom": 0}, {"order": "spins opposed in all of the V2–V2 pairs at 3.15 Å, none at 3.56 Å, none at 3.73 Å and half at 5.32 Å", "energy_meV_per_magnetic_atom": 0.8}, {"order": "spins opposed in none of the V2–V2 pairs at 3.15 Å, none at 3.56 Å, none at 3.73 Å and all at 5.32 Å", "energy_meV_per_magnetic_atom": 1.3}, {"order": "spins opposed in all of the V2–V2 pairs at 3.15 Å, none at 3.56 Å, none at 3.73 Å and none at 5.32 Å", "energy_meV_per_magnetic_atom": 2.4}, {"order": "spins opposed in all of the V2–V2 pairs at 3.15 Å, all at 3.56 Å, all at 3.73 Å and half at 5.32 Å", "energy_meV_per_magnetic_atom": 5.8}]}, "ground_state": {"method": "r²SCAN+U", "program": "dft", "energy_above_hull_meV_per_atom": 77}, "notes_on_the_results": {"notes": ["By their coarse meshes of k-points, the list's energies can be several meV off.", "Another structure of this formula, a measured one (COD 1528207) in space group Pnma, lies 67 meV per atom below the crystal.", "The magnetic order is undecided, since the lowest states are too close to rank with confidence. One of them has opposed spins and no net moment, and the values are for another. The pairs that O bridges at over 140° are V–O–V at 3.56 Å (164°) and 3.73 Å (171°).", "This is the lowest state found from 26 collinear starts. The list's distances and energies, per magnetic atom, are from rougher runs with fewer k-points, on the structure relaxed from parallel spins. With the two compared states relaxed and with the full k-points, the best other state lies within 0.1 meV per magnetic atom of it. The gap depends on the order: in r²SCAN+U and on the same k-points, another state, with opposed spins and no net moment, has a gap that is 0.24 eV wider. In the rougher runs, an opposed order at +3.2 meV per magnetic atom has a gap in r²SCAN+U that is 0.47 eV wider than parallel spins'. The list leaves out further states, from +2.7 up. The atoms that count as magnetic here are half of the V.", "The electrons with a U may settle in several states, and this is the lowest that a search found in this cell."]}}